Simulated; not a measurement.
{"formula": "La2YPt2", "space_group": "P4/mbm", "property": "relaxed structure and formation energy", "method": {"name": "r²SCAN", "program": "our DFT code", "known_error": "On alloys and other crystals with few anions or none in our tests, it missed measured formation enthalpies by 0.05 eV per atom and volumes by 1.5% on average. Its competing phases and elements may have used any of our builds. Put on one zero, their energies agreed within 0.13 meV per atom in nine of ten, but about one magnetic run in fifty ended in another state."}, "notes": ["A learned potential took the relaxation's first steps, and DFT finished it. No distortion of lower symmetry was looked for, except any that an order of spins or orbitals brings, so the crystal may be unstable against one.", "The values with spin–orbit coupling rest on a further run, with no atom moved. All the others leave it out. In our tests on six compounds, our DFT code and VASP differed by 0.01 eV per atom on average in the coupling's effect on the formation energy.", "The hull is built from a list of measured and predicted phases of these elements, in the same method. Most of those were relaxed by a learned potential and then loosely by DFT, which in a few left the potential's cell as it was.", "In our tests the cohesive energies of 22 transition metals missed by 0.4 eV per atom on average, and a compound carries its elements' errors in proportion.", "The states at the Fermi level are averaged over about 0.1 eV.", "The formation energy is relative to double hcp La, hcp Y (ferromagnetic in r²SCAN, unlike the real metal; the moments lower that metal by about 40 meV per Y atom) and fcc Pt.", "Our list of phases has no other structure of this formula, so none was compared."], "values": {"formation_energy_eV_per_atom": -1.041, "energy_above_hull_meV_per_atom": 54, "cohesive_energy_eV_per_atom": 5.71, "band_gap_eV": 0.0, "states_at_fermi_level_per_eV_per_atom": 1.06, "unenhanced_sommerfeld_coefficient_mJ_per_K2_per_mol_of_atoms": 2.5, "density_g_per_cm3": 9.61, "volume_Å3_per_atom": 26.15, "magnetic_order": "none", "formation_energy_with_spin_orbit_eV_per_atom": -1.02, "band_gap_with_spin_orbit_eV": 0.0, "states_at_fermi_level_with_spin_orbit_per_eV_per_atom": 0.96, "dimensions_of_bonding": 3, "is_polar": false, "nearest_neighbours_Å": {"La–Pt": 3.03, "Y–Pt": 3.07}, "neighbours": {"La": "6 Pt (2 at 3.03 and 4 at 3.18 Å), 4 Y at 3.62 Å and 1 La at 3.68 Å", "Y": "4 Pt at 3.07 Å and 8 La at 3.62 Å", "Pt": "6 La (2 at 3.03 and 4 at 3.18 Å), 2 Y at 3.07 Å and 1 Pt at 3.14 Å"}, "lowest_mixture_of_other_formulas": [{"formula": "La2Y3Pt4", "space_group": "P2_1/c", "share_of_atoms": 0.6, "formation_energy_eV_per_atom": -1.214, "structure_is_from": "Alexandria"}, {"formula": "La7Pt3", "space_group": "P6_3mc", "share_of_atoms": 0.296, "formation_energy_eV_per_atom": -0.844, "structure_is_from": "the Materials Project"}, {"formula": "La4Pt3", "space_group": "R-3c", "share_of_atoms": 0.104, "formation_energy_eV_per_atom": -1.126, "structure_is_from": "Alexandria"}], "energy_above_that_mixture_meV_per_atom": 54}, "structure": {"cell": {"a": 7.943, "c": 4.145}, "sites": [["La", "4g", 0.1638, 0.6638, 0], ["Y", "2b", 0, 0, 0.5], ["Pt", "4h", 0.3604, 0.8604, 0.5]], "relaxed_in": "r²SCAN", "before_relaxation": {"source": "a calculated one from the Open Quantum Materials Database", "space_group": "P4/mbm", "cell": {"a": 7.957, "c": 4.126}, "sites": [["La", "4g", 0.1633, 0.6633, 0], ["Y", "2b", 0, 0, 0.5], ["Pt", "4h", 0.3601, 0.8601, 0.5]]}}, "notes_on_the_results": {"notes": ["No lower state came from starting with parallel or opposed spins."]}, "run_times": {"relaxation_and_ground_state": ["The learned potential PET-MAD, first guess at the structure, which DFT may not use (10 atoms): 14 s on 4 vCPUs (AMD EPYC).", "Our DFT code, r²SCAN single point, 11 runs (10 atoms): from 11 s (160 k-points, light settings) to 26 s (160 k-points, spin-polarised, light settings) on 4 vCPUs (AMD EPYC), summing to 3.9 min.", "Our DFT code, r²SCAN single point, 6 runs (spin-polarised, light settings): from 14 s (10 atoms, 160 k-points) to 25 s (20 atoms, 80 k-points) on 16 vCPUs (AMD EPYC), summing to 1.9 min.", "Our DFT code, r²SCAN relaxation (10 atoms, 160 k-points, 6 steps): 13 s on 16 vCPUs (AMD EPYC).", "Our DFT code, r²SCAN single point with band energies (10 atoms, 180 k-points, bands at 108 k-points): 14 s on 16 vCPUs (AMD EPYC).", "Our DFT code, r²SCAN single point with density of states (10 atoms, 108 k-points, 864-point k-mesh for the density of states): 13 s on 16 vCPUs (AMD EPYC).", "Our DFT code, r²SCAN+SOC single point with density of states (10 atoms, 108 k-points, 864-point k-mesh for the density of states): 39 s on 16 vCPUs (AMD EPYC).", "Together these used 69 vCPU-minutes."]}}